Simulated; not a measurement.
{"subject": "Diffusion of one Cr adatom on bare β-Mo₂N(001)", "series": ["Adatoms on bare β-Mo₂N(001), in which the adatom changes", "Cr adatoms on bare faces of compounds and semiconductors, in which the substrate changes"], "substrate": "The cell has Mo₆₄N₃₂ and one adatom, in 12.01 × 12.01 Å at 90°, and is 21.9 Å high. The slab was cut from the bulk crystal, with 4 atomic layers. The lowest 2 are held at the bulk's places. The best arrangements from annealing with the learned potential PET-MAD-S were at most 0.01 eV lower in DFT. Its lattice constants are r²SCAN+rVV10's. In r²SCAN+rVV10 this slab is slightly lower with weak magnetic moments, which may be an artefact of the functional. The clean slab was relaxed in each semilocal method, also from one random shake, which found nothing lower by over 0.02 eV.", "method": {"rev-vdW-DF2": "Plane-wave PAW in the DFT code, with a cutoff of 510 eV (the middle of a smooth one), 3 × 3 k-points centred on Γ, Gaussian smearing of 0.15 eV extrapolated to zero, and a dipole correction. Spin is collinear, with a free moment. Each site and saddle is converged to 0.03 eV/Å on DFT's own forces, and each saddle's DFT curvature along its path is negative or nearly zero, unless a doubt says otherwise. Forces had an SCF tolerance of 1e-6 eV an atom, which is looser than the default. Each energy had the default, and the program's search for lower electronic states. In a magnetic slab that search keeps the order of the slab's moments.", "r²SCAN+rVV10": "Converged in the same way in the same cell, with a cutoff of 510 eV. Its points began at rev-vdW-DF2's, and it had no search of its own for other sites or paths.", "RPBE": "Converged in the same way in the same cell, with a cutoff of 510 eV. Its points began at rev-vdW-DF2's, and it had no search of its own for other sites or paths.", "search": "The learned potential PET-OMat-S v1.0.0, corrected to this case's 66 rev-vdW-DF2 points, proposed the structures. From 9 unlike places it found 2 sites and traced 3 paths between sites. Exchange with the surface's atoms isn't covered. Every energy here is DFT's, but which sites a saddle joins, and the stability of each point in other directions, rest on that corrected potential.", "left_out": "The energies have no zero-point or thermal part, and no spin–orbit coupling. The cell is neutral, and the surface has no defects but those named."}, "known_errors": ["Against 87 measured barriers on flat faces, mostly of metals, r²SCAN+rVV10's median error is 26% (0.08 eV), more often too high than too low, which misses our mark of 20%. Between cases that share an adatom or a substrate and differ by over 0.1 eV, it has the right order in 169 of 186 pairs, with a mean error of 47% of the mean difference. The measurements have errors too, and those of different laboratories sometimes differ severalfold. Only 9 of them aren't on metals (Ge(001), Si(001), TiO2(110), graphene), and there the median error is 31% (0.09 eV), or 26% in PBEsol.", "Against 26 measured adsorption energies of metal atoms, nearly all on metals, r²SCAN+rVV10's median error is 26% (0.53 eV; always guessing the measured median gives 15%), and it binds too strongly in 21. That misses our mark of 10%.", "A harder search from other starts, begun on another potential, was made for 19 random cases of this sort (4 slower ones, on the less symmetric faces above all, had not ended, and may do worse). It changed 1 of 18 barriers by over 0.03 eV (+0.12 eV), and 3 more had a value in only one of the searches. Rearranged structures are only met by chance, and it met one over 0.1 eV below the usual search's lowest in 4 of those cases. In one its lowest site was 0.1 eV (3%) lower.", "Thicker or wider slabs of this sort weren't tried with an adatom."], "meanings": "An adsorption energy is from the clean slab and the free atom, and is negative where the atom binds. A barrier for hopping is the highest saddle on the lowest route that was found from the adatom's lowest site to a copy of it, less that site's energy. A structure counts as rearranged, and not as a site, if an atom of the slab has left its place, or if the adatom lies over 2 Å below where it would touch the slab from above (by covalent radii).", "doubts": ["Some of these results are doubtful; see the notes after them."], "energies_eV": {"barrier for hopping, in the easiest direction": {"rev-vdW-DF2": 0.52, "r²SCAN+rVV10": 0.44, "RPBE": 0.474}, "adsorption energy": {"rev-vdW-DF2": -2.645, "r²SCAN+rVV10": -2.389, "RPBE": -1.971}}, "agreement_between_methods": ["The barrier for hopping spans 0.080 eV among these 3 methods, or 17% of their mean size.", "The adsorption energy spans 0.674 eV among these 3 methods, or 29% of their mean size.", "They agree on the sign of each energy that more than one of them gives."], "rates_per_second": {"about": "At 25, 100, 250 and 400 °C, for crossing one copy of that saddle from the site that its barrier counts from, by transition-state theory with no tunnelling or recrossing. Every method takes rev-vdW-DF2's prefactors, which treat the adatom alone, on a held slab, as a quantum harmonic oscillator. The prefactors haven't been checked against measurements, and an error of 0.1 eV in a barrier changes a rate 49-fold at 25 °C and 5.6-fold at 400 °C.", "hopping, in the easiest direction": {"prefactor": "2.5e12, 2.5e12, 2.5e12, 2.5e12 (from vibrations of 2.5, 3.6 and 3.6 THz at the site, and 3.3 and 3.9 THz across the saddle)", "rev-vdW-DF2": "4.1e3, 2.4e5, 2.4e7, 3.2e8", "r²SCAN+rVV10": "9.1e4, 2.9e6, 1.4e8, 1.3e9", "RPBE": "2.4e4, 9.9e5, 6.8e7, 7.0e8", "fastest_over_slowest": "23, 12, 5.9, 4"}}, "routes_in_rev-vdW-DF2": {"barrier for hopping, in the easiest direction": "Routes of this height span the whole plane. On the corrected potential one of them has 3 moves, of 2.4, 0.6 and 2.4 Å, and advances by (3.0, 3.0) Å."}, "sites_and_saddles_in_rev-vdW-DF2": {"lowest site": {"nearest_neighbours_A": "2 Mo at 2.73, 2 Mo at 2.77", "height_over_the_clean_slab's_outermost_atom_A": 1.47, "most_displaced_atom_of_the_slab": "N, by 0.06 Å", "adatom's_Bader_charge_e": 0.2, "adatom's_Hirshfeld_moment_muB": 3.92, "cell's_moment_muB": 3.93, "change_in_the_work_function_eV": -0.07, "atoms_around_the_adatom_A": "Cr 0.00 0.00 0.00; Mo -1.49 1.49 -1.74; Mo 1.49 -1.49 -1.74; Mo 1.48 1.48 -1.80; Mo -1.48 -1.48 -1.80; N 3.05 -0.01 -1.52; N -0.01 3.05 -1.52; N 0.01 -3.05 -1.52; N -3.05 0.01 -1.52; Mo 0.00 0.00 -3.54"}, "saddle of the hop": {"energy_over_the_lowest_site_eV": 0.52, "nearest_neighbours_A": "1 N at 2.36, 1 Mo at 2.46, 1 Mo at 2.61", "height_over_the_clean_slab's_outermost_atom_A": 1.69, "most_displaced_atom_of_the_slab": "Mo, by 0.09 Å", "adatom's_Bader_charge_e": 0.29, "adatom's_Hirshfeld_moment_muB": 3.83, "cell's_moment_muB": 3.56, "change_in_the_work_function_eV": -0.13, "adatom's_rough_share_of_the_motion_along_the_path": 0.94, "atoms_around_the_adatom_A": "Cr 0.00 0.00 0.00; N 0.18 -1.62 -1.72; Mo -1.35 -0.07 -2.06; Mo 1.73 -0.04 -1.95; N -2.88 1.44 -1.75; Mo -1.32 2.89 -1.97; N 3.21 1.44 -1.69; Mo -1.36 -3.10 -1.97; Mo 1.65 2.90 -2.05; Mo 0.19 1.44 -3.77; Mo 1.67 -3.09 -2.05; Mo 0.17 -1.58 -3.87"}, "other site 1": {"energy_over_the_lowest_site_eV": 0.347, "nearest_neighbours_A": "1 N at 1.93, 1 Mo at 2.56, 1 Mo at 2.76", "height_over_the_clean_slab's_outermost_atom_A": 1.66, "most_displaced_atom_of_the_slab": "N, by 0.14 Å", "adatom's_Bader_charge_e": 0.39, "adatom's_Hirshfeld_moment_muB": 3.61, "cell's_moment_muB": 3.36, "change_in_the_work_function_eV": -0.14, "atoms_around_the_adatom_A": "Cr 0.00 0.00 0.00; N 0.73 -0.24 -1.77; Mo -0.86 1.32 -2.01; Mo -0.92 -1.77 -1.91; Mo 2.20 1.36 -1.93; Mo 2.18 -1.72 -2.04; Mo 0.63 -0.17 -3.87; N -2.37 2.82 -1.70"}}, "clean_surface": {"work_function_eV": {"rev-vdW-DF2": 4.14, "r²SCAN+rVV10": 3.77, "RPBE": 3.64}, "top_layer's_d_band_centre_from_the_Fermi_level_eV": {"rev-vdW-DF2": {"Mo": -0.27}}, "largest_Hirshfeld_moment_of_an_atom_muB": {"rev-vdW-DF2": 0.0, "r²SCAN+rVV10": 0.51, "RPBE": 0.0}}, "free_atom": {"moment_muB": {"rev-vdW-DF2": 6.0, "r²SCAN+rVV10": 6.0, "RPBE": 6.0}}, "notes_on_the_results": {"doubts": ["The clean slab is magnetic in r²SCAN+rVV10 (up to 0.51 μB on an atom), but not in rev-vdW-DF2 and RPBE. That magnetism may be an error of the functional, which its values then carry."]}, "run_times": ["r²SCAN+rVV10 relaxation of a clean slab (96 atoms): 3,805 s on 16 vCPUs (AMD EPYC).", "rev-vdW-DF2 relaxation of a clean slab, 2 runs (96 atoms): 217 to 707 s each on 16 vCPUs (AMD EPYC).", "search for sites and paths on the learned potential PET-OMat-S v1.0.0 (97 atoms): 80 s on 8 vCPUs (Intel Xeon).", "rev-vdW-DF2 single points that steer the search in the DFT code, 5 runs (97 atoms): 263 to 482 s each on 16 vCPUs (AMD EPYC, AMD EPYC 9755, Intel Xeon, Intel Xeon 6975P-C).", "search for sites and paths on the learned potential PET-OMat-S v1.0.0, corrected to the DFT points so far, 5 runs (97 atoms): 158 to 331 s each on 8 vCPUs (AMD EPYC).", "rev-vdW-DF2 points that settle a minimum, and its search for lower states, in the DFT code, 2 runs (97 atoms): 864 to 3,234 s each on 16 vCPUs (Intel Xeon).", "rev-vdW-DF2 points that settle a saddle, and its search for lower states, in the DFT code, 4 runs (97 atoms): 3,284 to 10,196 s each on 16 vCPUs (AMD EPYC, Intel Xeon).", "rev-vdW-DF2 single point of a clean slab, with the search for lower states, in the DFT code (96 atoms): 525 s on 16 vCPUs (AMD EPYC).", "rev-vdW-DF2 states of a free atom in the DFT code (1 atoms): 26 s on 8 vCPUs (AMD EPYC).", "rev-vdW-DF2 single points for the adatom's vibrations in the DFT code, 2 runs (97 atoms): 742 to 920 s each on 16 vCPUs (AMD EPYC, Intel Xeon).", "r²SCAN+rVV10 single point of a clean slab, with the search for lower states, in the DFT code (96 atoms): 1,159 s on 16 vCPUs (AMD EPYC).", "r²SCAN+rVV10 states of a free atom in the DFT code (1 atoms): 31 s on 8 vCPUs (AMD EPYC).", "r²SCAN+rVV10 points that settle a minimum, and its search for lower states, in the DFT code (97 atoms): 4,144 s on 32 vCPUs (Intel Xeon).", "r²SCAN+rVV10 points that settle a saddle, and its search for lower states, in the DFT code (97 atoms): 4,041 s on 32 vCPUs (AMD EPYC).", "RPBE relaxation of a clean slab, 2 runs (96 atoms): 234 to 774 s each on 16 vCPUs (AMD EPYC).", "RPBE single point of a clean slab, with the search for lower states, in the DFT code (96 atoms): 645 s on 16 vCPUs (AMD EPYC).", "RPBE states of a free atom in the DFT code (1 atoms): 25 s on 8 vCPUs (AMD EPYC 9755).", "RPBE points that settle a minimum, and its search for lower states, in the DFT code (97 atoms): 1,523 s on 16 vCPUs (Intel Xeon).", "RPBE points that settle a saddle, and its search for lower states, in the DFT code (97 atoms): 184 s on one H100."]}